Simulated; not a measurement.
{"formula": "AgAlP2S6", "space_group": "C2", "property": "dielectric response", "method": {"name": "r²SCAN perturbation theory for the field, and r²SCAN+rVV10 finite displacements for the vibrations, at 0 K", "program": "dft", "known_error": "In our tests against measurements, in r²SCAN, electronic permittivities over 5, in transition metals' compounds, were typically 16% too high (12 crystals), and static ones under 20 in those compounds were 13% off (10, mostly measured at room temperature)."}, "notes": ["The indices and the reflectance, at normal incidence, hold well below the gap and above the vibrations, and the polarisability is by Clausius and Mossotti's relation. A single permittivity is a mean over directions, and the single index and the reflectance follow from the mean electronic permittivity. The principal indices are listed lowest first, and the birefringence is their spread.", "Tensors have x along a and y in the plane of a and b, and a Born tensor is that of the atom at its site's listed position, with a row for each direction of the field. An element's sites are numbered in the structure's order.", "The listed frequencies are harmonic, at Γ and transverse, with each degenerate set given once. Stability away from Γ wasn't calculated.", "The static permittivity is for a cell that keeps its shape, so it leaves out any part from a piezoelectric strain.", "The remaining notes are on the crystal's structure and ground state.", "r²SCAN+rVV10 puts Cu's and Ag's filled d levels too high, so such a compound's gap is typically 0.6 to 1.1 eV too narrow, and can close."], "structure": {"cell": {"a": 6.016, "b": 10.429, "c": 6.762, "beta": 106.75}, "sites": [["Ag", "2a", 0, 0, 0], ["Al", "2a", 0, 0.666, 0], ["P", "4c", 0.0554, 0.3334, 0.1697], ["S", "4c", 0.2134, 0.506, 0.2516], ["S", "4c", 0.2265, 0.6803, 0.7514], ["S", "4c", 0.2549, 0.8131, 0.249]], "relaxed_in": "r²SCAN+rVV10", "starting_structure": "a calculated one, made by putting other elements into a structure from the Materials Project or the Crystallography Open Database and relaxing it with the learned potential PET-OMat"}, "values": {"static_permittivity": 9.91, "electronic_permittivity": 6.07, "ionic_permittivity": 3.83, "refractive_index": 2.46, "principal_refractive_indices": [2.061, 2.642, 2.645], "birefringence": 0.583, "reflectance_below_the_gap": 0.179, "electronic_polarisability_Å3_per_formula_unit": 30.5, "static_permittivity_tensor": [[12.4, 0, -0.03], [0, 12.4, 0], [-0.03, 0, 4.87]], "electronic_permittivity_tensor": [[6.98, 0, -0.03], [0, 6.99, 0], [-0.03, 0, 4.25]], "born_charges_e": [{"site": "Ag", "mean": 1.19, "tensor": [[1.42, 0, -0.01], [0, 1.42, 0], [0.01, 0, 0.74]]}, {"site": "Al", "mean": 3.06, "tensor": [[3.69, 0, -0.02], [0, 3.69, 0], [0, 0, 1.81]]}, {"site": "P", "mean": 2.2, "tensor": [[2.89, -0.38, -0.04], [0.35, 2.9, 0.01], [-0.04, -0.05, 0.8]]}, {"site": "S1", "mean": -1.44, "tensor": [[-1.44, -0.21, -0.08], [-0.17, -2.21, 0.2], [-0.04, 0.04, -0.66]]}, {"site": "S2", "mean": -1.43, "tensor": [[-1.85, -0.42, 0.24], [-0.43, -1.78, 0.02], [0.06, -0.03, -0.65]]}, {"site": "S3", "mean": -1.46, "tensor": [[-2.15, -0.24, -0.1], [-0.21, -1.46, -0.19], [0.01, -0.08, -0.77]]}], "infrared_active_frequencies_cm-1": [41, 70, 72, 114, 114, 165, 183, 187, 202, 206, 220, 221, 239, 239, 269, 269, 272, 291, 293, 374, 377, 453, 552, 552, 557, 558, 561], "permittivity_that_each_adds": [0.07, 0.23, 0.22, 0.12, 0.11, 0.02, 0.45, 0.46, 0.04, 0.0, 0.06, 0.08, 0.17, 0.18, 0.02, 0.19, 0.16, 0.35, 0.38, 0.07, 0.0, 0.05, 0.05, 0.13, 0.07, 0.14, 0.01], "other_optical_frequencies_cm-1": [], "highest_polar_longitudinal_frequency_cm-1": 584}, "ground_state": {"method": "r²SCAN+rVV10", "program": "dft", "energy_above_hull_meV_per_atom": 0, "magnetic_order": "none"}, "notes_on_the_results": {"notes": ["Light that passes straight through the layers has indices of 2.642 and 2.645, which differ by 0.003.", "For a field straight across the layers the static permittivity is 4.87. Of the 3.83 that the ions add to the mean permittivity, 0.46 comes from the vibration at 187 cm⁻¹ (kinetic energy 92% S), 0.45 from that at 183 cm⁻¹ (92% S) and 0.38 from that at 293 cm⁻¹ (71% S and 24% Al). The lowest vibration that adds 0.1 or more is at 70 cm⁻¹ (66% Ag and 23% S), and adds 0.23. The polar vibrations' mean frequency, weighted by what each adds and taken over inverse squares, is 153 cm⁻¹. That leaves out those under 70 cm⁻¹, which together add only 0.07.", "The lowest optical vibration's kinetic energy is 66% Ag and 21% S, and the highest one's 81% P and 19% S."]}, "run_times": {"this_property": ["r²SCAN+rVV10 finite-difference Γ-point phonons with their ground state (10 atoms, 100 k-points): 81 s on 16 vCPUs (AMD EPYC).", "r²SCAN DFPT permittivity and Born charges with their ground state (10 atoms, 100 k-points, further k-points of its own for the field's response): 20 s on 16 vCPUs (AMD EPYC).", "Together these used 27 vCPU-minutes."]}}